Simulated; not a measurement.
{"formula": "LaAuSb2", "space_group": "P4/nmm", "property": "sound speeds, the Debye temperature, and rough estimates of the thermal conductivity", "method": {"name": "Christoffel's equation for sound, starting from the crystal as relaxed in revPBE+D3", "program": "dft", "run_in": "revPBE+D3", "by_quantity": ["Debye temperature, longitudinal speed of sound, transverse speed of sound: revPBE+D3, from the elastic constants"], "in_general": "The elastic constants, from strained cells in the ground state's own method, give the speeds and the Debye temperature. Cahill's model gives the conductivity of a glass, and Slack's formula a rough one for the crystal, with no scattering calculated and the anharmonicity guessed from Poisson's ratio. In our test on 51 measured crystals, with r²SCAN's elastic constants, Slack's was typically off by a factor of 2.6, either way. The ground state's own program gives the stresses. Our own scripts fit the elastic constants to them, and apply the published formulas."}, "values": {"longitudinal_sound_speed_of_a_polycrystal_in_km/s": 3.6, "shear_sound_speed_of_a_polycrystal_in_km/s": 1.94, "Debye_mean_of_the_sound_speeds_in_km/s": 2.15, "highest_sound_speed_in_any_direction_in_km/s": 3.87, "lowest_sound_speed_in_any_direction_in_km/s": 1.58, "acoustic_impedance_of_a_polycrystal_in_MRayl": 34.9, "Debye_temperature_from_the_elastic_constants_in_K": 219, "least_lattice_thermal_conductivity_at_300_K_by_Cahill's_model_in_W/(m_K)": 0.47, "lattice_thermal_conductivity_at_300_K_by_Slack's_formula_in_W/(m_K)": null}, "structure": {"origin_choice": 2, "cell": {"a": 4.408, "c": 10.215}, "sites": [["La", "2c", 0.25, 0.25, 0.2532], ["Au", "2a", 0.75, 0.25, 0], ["Sb", "2b", 0.75, 0.25, 0.5], ["Sb", "2c", 0.25, 0.25, 0.821]], "relaxed_in": "revPBE+D3", "starting_structure": "a measured one from the Crystallography Open Database"}, "notes_on_the_results": {"notes": ["Sound, from the elastic constants by the DFT code's revPBE+D3: in a polycrystal 3.60 km/s lengthwise and 1.94 in shear, from a bulk modulus of 77.0 GPa, a shear modulus of 36.3 GPa and a density of 9.69 g/cm³. Its acoustic impedance is 34.9 MRayl.", "The three waves' speeds in km/s are 3.61, 2.35 and 2.04 along a; 3.10, 2.04 and 2.04 along c. Over all directions they range from 1.58 to 3.87.", "Debye temperature: 219 K, from a mean speed of 2.15 km/s, which is over the single crystal's directions and weights the slowest waves most.", "Cahill's model gives 0.47 W/(m K) at 300 K for the conductivity that its lattice would have as a glass, which is roughly the least that it could have.", "In revPBE+D3 it is a metal, whose electrons carry and scatter heat, so Slack's estimate is left out."]}, "run_times": {"this_calculation": ["revPBE+D3 relaxation in a fixed cell for the elastic constants, 4 runs (8 atoms, 1,575 k-points): from 48 s to 60 s (both of those: 5 steps) on 16 vCPUs, summing to 3.7 min."]}}